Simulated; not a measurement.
{"series": "Scattering at the faces of NiSi2 (fluorite), flat and bare", "what_changes": "the face", "about": "These values are gathered from the members' own records, and the series may have further members that aren't given here. A pair of members is compared in the methods that have both. The methods disagree on it if two put it in opposite orders, each by more than any stated margin, and it's otherwise too close to tell if one is within that margin. Signs are counted likewise. A percentage is null where the mean size is within the margin. Agreement between methods doesn't show that they're right.", "quantities": [{"quantity": "drift_lost", "methods_and_checks": ["Plane-wave PAW DFT in the DFT code gave the probabilities with which the face reflects each Bloch state at the Fermi level of a half-infinite crystal into each other one. Boltzmann's equation then gave what that costs a current along the face, with the crystal's own band velocities and one mean free path for all states. Nothing is fitted. Each face is flat, and was relaxed in r²SCAN in its smallest repeat. All methods share those structures. Faces and their endings were chosen by their geometry, and not by their energies. drift_lost is 0 for a face that keeps every electron's velocity along it, and 1 for a diffuse one, and it passes 1 where electrons are turned back. One minus it is the specularity that gives a thick film the same resistivity under Fuchs' boundary condition on this crystal's own Fermi surface. That isn't the one that the free-electron formula would fit, nor the share that keeps its wavevector. The added resistivity times the thickness is for one such face on a film that is much thicker than the mean free path, and doesn't depend on that path. Both are means over the current's directions in the face, unless one is named. A point defect's cross-section is the rise in drift_lost over the flat bare face's, times the area for each defect. The atoms are frozen. Left out are roughness on scales beyond the cell, any conduction by surface states or by a covering layer itself, collisions while an electron lingers at the face, and a thin film's own quantised bands. This method missed its lab check. The main method differed from 14 measured rises in resistivity of thin single-crystal films, of 6 elemental metals, by a factor of 1.8 on average (all too low), with a guessed roughness or cover and the other face diffuse. In the one magnet it was over fourfold too low. It differed from 12 measured effects of covering or roughening a face by a factor of 2.0 on average, and on differences between one metal's covers did hardly better than predicting none. Nearly all of those measurements are from one laboratory. No compound has a firm check. Earlier calculations of scattering at faces missed too. For adsorbates in eight small cells, a cutoff of 570 eV, a thicker slab and a denser self-consistent mesh each moved drift_lost by at most 1.5%, four times the summed k-points by at most 3% (but one bare face's by 7%), and a deeper and finer relaxation by at most 6%. Cells 1.5 times as wide moved it by at most 3% for four rough faces and by +13% for an oxidised one, and raised four lone adsorbates' cross-sections by 0 to 23%. A smearing of 0.2 eV can itself change a face's reflections. Quantum wave packets, in tight-binding models fitted to DFT, were run on wide unrelaxed films 4 to 10 nm thick, with a lifetime of 15 fs. Their rise over the bulk's resistivity was the following multiple of this model's for the same finite film: 1.07 to 1.4 for rough Cu(111) and Cu(100), 1.4 to 1.6 for rough Rh(111), 1.6 to 2.4 for rough Mo(100), 0.8 to 0.9 for flat Cu(111), 1.2 to 1.3 for flat Rh(111), and 1.6 to 1.9 for flat Mo(100). On flat Cu(100) they gave a rise of 2 to 4%, where this model gives under 0.5%."], "members": [{"member": "NiSi2(111), ending in Si that lies 0.78 Å above the next layer, of Ni", "r²SCAN": 0.495, "PBEsol": 0.497, "LAK": 0.506}, {"member": "NiSi2(111), ending in Si that lies 1.55 Å above the next layer, of Si", "r²SCAN": 0.512, "PBEsol": 0.522, "LAK": 0.521}, {"member": "NiSi2(100), ending in Ni", "r²SCAN": 0.131, "PBEsol": 0.164, "LAK": 0.105}, {"member": "NiSi2(100), ending in Si", "r²SCAN": 0.093, "PBEsol": 0.142, "LAK": 0.085}, {"member": "NiSi2(110)", "r²SCAN": 0.261, "PBEsol": 0.27, "LAK": 0.251}], "agreement": {"margin": 0.02, "all methods": {"on_each_member's_sign": {"agree": 5, "disagree": 0}, "on_each_pair's_order": {"agree": 8, "disagree": 0, "too_close_to_tell": 2}}, "PBEsol against r²SCAN": {"on_each_member's_sign": {"agree": 5, "disagree": 0}, "on_each_pair's_order": {"agree": 9, "disagree": 0, "too_close_to_tell": 1}, "mean_difference": 0.0206, "mean_absolute_difference_as_percent_of_the_mean_size": 6.9, "mean_absolute_difference_in_changes_between_members_as_percent_of_their_mean_size": 9.8}, "LAK against r²SCAN": {"on_each_member's_sign": {"agree": 5, "disagree": 0}, "on_each_pair's_order": {"agree": 8, "disagree": 0, "too_close_to_tell": 2}, "mean_difference": -0.0048, "mean_absolute_difference_as_percent_of_the_mean_size": 4.3, "mean_absolute_difference_in_changes_between_members_as_percent_of_their_mean_size": 7.7}}}, {"quantity": "one face's added resistivity times the film's thickness, in µΩ cm nm", "methods_and_checks": ["Plane-wave PAW DFT in the DFT code gave the probabilities with which the face reflects each Bloch state at the Fermi level of a half-infinite crystal into each other one. Boltzmann's equation then gave what that costs a current along the face, with the crystal's own band velocities and one mean free path for all states. Nothing is fitted. Each face is flat, and was relaxed in r²SCAN in its smallest repeat. All methods share those structures. Faces and their endings were chosen by their geometry, and not by their energies. drift_lost is 0 for a face that keeps every electron's velocity along it, and 1 for a diffuse one, and it passes 1 where electrons are turned back. One minus it is the specularity that gives a thick film the same resistivity under Fuchs' boundary condition on this crystal's own Fermi surface. That isn't the one that the free-electron formula would fit, nor the share that keeps its wavevector. The added resistivity times the thickness is for one such face on a film that is much thicker than the mean free path, and doesn't depend on that path. Both are means over the current's directions in the face, unless one is named. A point defect's cross-section is the rise in drift_lost over the flat bare face's, times the area for each defect. The atoms are frozen. Left out are roughness on scales beyond the cell, any conduction by surface states or by a covering layer itself, collisions while an electron lingers at the face, and a thin film's own quantised bands. This method missed its lab check. The main method differed from 14 measured rises in resistivity of thin single-crystal films, of 6 elemental metals, by a factor of 1.8 on average (all too low), with a guessed roughness or cover and the other face diffuse. In the one magnet it was over fourfold too low. It differed from 12 measured effects of covering or roughening a face by a factor of 2.0 on average, and on differences between one metal's covers did hardly better than predicting none. Nearly all of those measurements are from one laboratory. No compound has a firm check. Earlier calculations of scattering at faces missed too. For adsorbates in eight small cells, a cutoff of 570 eV, a thicker slab and a denser self-consistent mesh each moved drift_lost by at most 1.5%, four times the summed k-points by at most 3% (but one bare face's by 7%), and a deeper and finer relaxation by at most 6%. Cells 1.5 times as wide moved it by at most 3% for four rough faces and by +13% for an oxidised one, and raised four lone adsorbates' cross-sections by 0 to 23%. A smearing of 0.2 eV can itself change a face's reflections. Quantum wave packets, in tight-binding models fitted to DFT, were run on wide unrelaxed films 4 to 10 nm thick, with a lifetime of 15 fs. Their rise over the bulk's resistivity was the following multiple of this model's for the same finite film: 1.07 to 1.4 for rough Cu(111) and Cu(100), 1.4 to 1.6 for rough Rh(111), 1.6 to 2.4 for rough Mo(100), 0.8 to 0.9 for flat Cu(111), 1.2 to 1.3 for flat Rh(111), and 1.6 to 1.9 for flat Mo(100). On flat Cu(100) they gave a rise of 2 to 4%, where this model gives under 0.5%."], "members": [{"member": "NiSi2(111), ending in Si that lies 0.78 Å above the next layer, of Ni", "r²SCAN": 15.02, "PBEsol": 14.08, "LAK": 15.86}, {"member": "NiSi2(111), ending in Si that lies 1.55 Å above the next layer, of Si", "r²SCAN": 15.53, "PBEsol": 14.77, "LAK": 16.31}, {"member": "NiSi2(100), ending in Ni", "r²SCAN": 2.64, "PBEsol": 3.08, "LAK": 2.22}, {"member": "NiSi2(100), ending in Si", "r²SCAN": 1.88, "PBEsol": 2.67, "LAK": 1.8}, {"member": "NiSi2(110)", "r²SCAN": 6.74, "PBEsol": 6.46, "LAK": 6.75}], "agreement": {"margin": 0.3, "all methods": {"on_each_member's_sign": {"agree": 5, "disagree": 0}, "on_each_pair's_order": {"agree": 10, "disagree": 0}}, "PBEsol against r²SCAN": {"on_each_member's_sign": {"agree": 5, "disagree": 0}, "on_each_pair's_order": {"agree": 10, "disagree": 0}, "mean_difference": -0.15, "mean_absolute_difference_as_percent_of_the_mean_size": 7.7, "mean_absolute_difference_in_changes_between_members_as_percent_of_their_mean_size": 11.7}, "LAK against r²SCAN": {"on_each_member's_sign": {"agree": 5, "disagree": 0}, "on_each_pair's_order": {"agree": 10, "disagree": 0}, "mean_difference": 0.226, "mean_absolute_difference_as_percent_of_the_mean_size": 5.1, "mean_absolute_difference_in_changes_between_members_as_percent_of_their_mean_size": 8.5}}}]}